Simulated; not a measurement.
{"formula": "YPd2Sn", "space_group": "P2_1/m", "property": "relaxed structure and formation energy", "method": {"name": "r²SCAN", "program": "dft", "known_error": "On alloys and other crystals with few anions or none in our tests, it missed measured formation enthalpies by 0.05 eV per atom and volumes by 1.5% on average. Its competing phases and elements may have used any of our builds. Put on one zero, their energies agreed within 0.13 meV per atom in nine of ten, but about one magnetic run in fifty ended in another state."}, "notes": ["The values with spin–orbit coupling rest on a further run, with no atom moved. All the others leave it out.", "The hull is built from a list of measured and predicted phases of these elements, in the same method. Most of those were relaxed by a learned potential and then loosely by DFT, which in a few left the potential's cell as it was.", "In our tests the cohesive energies of 22 transition metals missed by 0.4 eV per atom on average, and a compound carries its elements' errors in proportion.", "The states at the Fermi level are averaged over about 0.1 eV.", "A label such as Pd1 counts that element's sites, in the structure's order.", "The formation energy is relative to hcp Y (ferromagnetic in r²SCAN, unlike the real metal; the moments lower that metal by about 40 meV per Y atom), fcc Pd (ferromagnetic in r²SCAN, unlike the real metal; the moments lower that metal by about 10 meV per Pd atom) and grey Sn.", "r²SCAN puts grey tin, the reference for Sn, about 0.1 eV per atom too far below white tin, the metal (against the real difference in Mehl et al., arXiv:2010.07168). So a metal's formation energy can be about 0.1 eV too high for each Sn atom, as our fit to measured intermetallics also finds, with a wide scatter. That changes its energy above the hull only where elemental Sn is a competing phase."], "caution": "Some of these results are doubtful; see the notes after them.", "values": {"formation_energy_eV_per_atom": -0.887, "energy_above_hull_meV_per_atom": 25, "cohesive_energy_eV_per_atom": 4.78, "band_gap_eV": 0.0, "states_at_fermi_level_per_eV_per_atom": 0.42, "unenhanced_sommerfeld_coefficient_mJ_per_K2_per_mol_of_atoms": 0.98, "density_g_per_cm3": 8.93, "volume_Å3_per_atom": 19.55, "magnetic_order": "none", "formation_energy_with_spin_orbit_eV_per_atom": -0.882, "band_gap_with_spin_orbit_eV": 0.0, "states_at_fermi_level_with_spin_orbit_per_eV_per_atom": 0.42, "dimensions_of_bonding": 3, "is_polar": false, "nearest_neighbours_Å": {"Pd–Sn": 2.79, "Y–Pd": 2.79}, "neighbours": {"Y": "8 Pd at 2.79 to 3.04 Å and 6 Sn (3 at 3.35, 1 at 3.44 and 2 at 3.47 Å)", "Pd1": "4 Y (1 at 2.79, 1 at 2.88 and 2 at 3.04 Å), 4 Sn (1 at 2.79, 2 at 2.83 and 1 at 3.62 Å) and 3 Pd (2 at 2.99 and 1 at 3.14 Å)", "Pd2": "4 Sn (2 at 2.83, 1 at 2.91 and 1 at 2.96 Å), 4 Y (2 at 2.94, 1 at 3.02 and 1 at 3.04 Å) and 5 Pd (1 at 3.14, 2 at 3.36 and 2 at 3.45 Å)", "Sn": "8 Pd (7 at 2.79 to 2.96 and 1 at 3.62 Å) and 6 Y (3 at 3.35, 1 at 3.44 and 2 at 3.47 Å)"}, "lowest_mixture_of_other_formulas": [{"formula": "Y3Pd7Sn3", "space_group": "P6_3/m", "share_of_atoms": 0.812, "formation_energy_eV_per_atom": -0.868, "structure_is_by_analogy": true}, {"formula": "YPdSn", "space_group": "Pnma", "share_of_atoms": 0.188, "formation_energy_eV_per_atom": -0.989, "structure_is_from": "the Materials Project"}], "energy_above_that_mixture_meV_per_atom": 4}, "measured": ["Measured on YPd2Sn (Fm-3m): band gap 0 eV (a metal, no gap).", "Measured on Pd2SnY (D0_3 (BiF3 type), Fm-3m): band gap 0 eV (a metal, no gap).", "Measured on Pd2YSn (phase not stated): band gap 0 eV (a metal, no gap).", "Measured on YSnPd2 (Fm-3m): volume 18.81 Å³/atom (diffraction).", "Measured on YSnPd2 (Fm-3m): volume 18.96 Å³/atom (diffraction)."], "structure": {"cell": {"a": 4.937, "b": 4.695, "c": 6.768, "beta": 94.41}, "sites": [["Y", "2e", 0.218, 0.25, 0.2388], ["Pd", "2e", 0.6858, 0.25, 0.033], ["Pd", "2e", 0.7436, 0.25, 0.4987], ["Sn", "2e", 0.263, 0.25, 0.7347]], "relaxed_in": "r²SCAN", "before_relaxation": {"source": "a calculated one from the Open Quantum Materials Database", "space_group": "P2_1/m", "cell": {"a": 4.955, "b": 4.711, "c": 6.809, "beta": 94.31}, "sites": [["Y", "2e", 0.2208, 0.25, 0.2381], ["Pd", "2e", 0.6906, 0.25, 0.0299], ["Pd", "2e", 0.7552, 0.25, 0.4995], ["Sn", "2e", 0.2656, 0.25, 0.7341]]}}, "notes_on_the_results": {"notes": ["DFT reaches this structure both by itself and after a learned potential has taken the relaxation's first steps. No distortion of lower symmetry was looked for, except any that an order of spins or orbitals brings, so the crystal may be unstable against one.", "The crystal lies 25 meV per atom above another structure of this formula, one built by analogy with a form of YPt₂Sn, in space group P6_3/mmc. That structure has a formation energy of −0.913 eV per atom and 20.1 Å³ per atom, and is listed with 8 atoms in its primitive cell. On its own mesh of k-points, that structure's gap is zero in r²SCAN.", "Another structure of this formula, a measured one (COD 1523938) in space group Fm-3m, lies 2 meV per atom above the crystal, which counts as a tie, and its volume is about 2% smaller.", "No lower state came from starting with parallel spins."]}, "run_times": {"relaxation_and_ground_state": ["The learned potential PET-MAD, first guess at the structure, which DFT may not use (8 atoms): 19 s on 4 vCPUs (AMD EPYC).", "r²SCAN single point, 5 runs (8 atoms): from 15 s (60 k-points, spin-polarised) to 32 s (200 k-points, spin-polarised, light settings) on 4 vCPUs (Intel Xeon), summing to 1.7 min.", "r²SCAN single point (8 atoms, 560 k-points): 14 s on 16 vCPUs (Intel Xeon).", "r²SCAN relaxation, 3 runs (8 atoms): from 21 s (240 k-points, 8 steps) to 28 s (560 k-points, 5 steps) on 16 vCPUs (Intel Xeon), summing to 76 s.", "r²SCAN relaxation (8 atoms, 90 k-points, 6 steps): 39 s on 4 vCPUs (Intel Xeon).", "r²SCAN single point with band energies (8 atoms, 294 k-points, bands at 404 k-points): 20 s on 16 vCPUs (Intel Xeon).", "r²SCAN single point with density of states (8 atoms, 126 k-points, 1,008-point k-mesh for the density of states): 10 s on 16 vCPUs (Intel Xeon).", "r²SCAN+SOC single point with density of states (8 atoms, 126 k-points, 1,008-point k-mesh for the density of states): 85 s on 16 vCPUs (Intel Xeon).", "Together these used 65 vCPU-minutes."]}}